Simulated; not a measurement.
{"formula": "C6H18B10O2", "space_group": "P-1", "property": "relaxed structure and formation energy", "method": {"name": "r²SCAN+rVV10", "program": "dft", "known_error": "On molecular and organic crystals with hydrogen in our tests, none with a Hubbard U, it put 14 formation energies 0.1 eV per atom below their measured enthalpies, and made volumes 5% too small, on average. Its competing phases and elements may have used any of our builds. Put on one zero, their energies agreed within 0.13 meV per atom in nine of ten, but about one magnetic run in fifty ended in another state."}, "notes": ["The hull is built from a list of measured and predicted phases of these elements, in the same method. Most of those were relaxed by a learned potential and then loosely by DFT, which in a few left the potential's cell as it was.", "The formation energy leaves out zero-point energy, which matters with so much hydrogen.", "The cohesive energy is relative to free atoms, and not to free molecules.", "An organic compound can lie far above the hull and still keep, since its bonds change only over high barriers.", "The groups are judged by their atoms' distances, and leave out bonds to metals.", "A label such as C1 counts that element's sites, in the structure's order.", "The formation energy is relative to graphite, H₂ molecules, α-rhombohedral B and O₂ molecules.", "Our list of phases has no other structure of this formula, so none was compared.", "In a crystal of molecules, the gap in r²SCAN+rVV10 was typically 35 to 45% narrower than by G₀W₀ in our tests."], "values": {"formation_energy_eV_per_atom": -0.273, "energy_above_hull_meV_per_atom": 174, "cohesive_energy_eV_per_atom": 4.63, "band_gap_eV": 5.42, "gap_is_direct": false, "least_direct_gap_eV": 5.44, "density_g_per_cm3": 1.26, "volume_Å3_per_atom": 8.45, "magnetic_order": "none", "covalent_groups_of_non_metals_per_formula_unit": {"C6H18B10O2": 1}, "dimensions_of_bonding": 0, "is_polar": false, "nearest_neighbours_Å": {"C–H": 1.09, "H–B": 1.18, "C–O": 1.21, "B–O": 1.43, "C–C": 1.5}, "neighbours": {"C1, C3 and C6": "3 H at 1.09 Å and 1 C at 1.50 to 1.51 Å", "C2 and C4": "2 C at 1.51 to 1.66 Å and 4 B at 1.70 to 1.72 Å", "C5": "2 O at 1.21 and 1.34 Å (124° apart) and 1 C at 1.50 Å", "H1, H2, H6, H7, H9, H13, H14, H15 and H18": "1 C at 1.09 Å", "H3, H4, H5, H8, H10, H11, H12, H16 and H17": "1 B at 1.18 to 1.19 Å", "B1, B2, B9 and B10": "1 H at 1.18 Å, 1 C at 1.70 to 1.71 Å and 4 B at 1.76 to 1.79 Å", "B3, B5 and B7": "1 H at 1.18 to 1.19 Å and 5 B at 1.75 to 1.79 Å", "B4 and B6": "1 H at 1.18 Å, 2 C at 1.71 to 1.72 Å and 3 B at 1.75 to 1.77 Å", "B8": "1 O at 1.43 Å and 5 B (2 at 1.78 and 3 at 1.79 Å)", "O1": "1 C at 1.21 Å", "O2": "1 C at 1.34 Å and 1 B at 1.43 Å (C–O–B 124°)"}, "lowest_mixture_of_other_formulas": [{"formula": "CH4", "space_group": "I-43m", "share_of_atoms": 0.625, "formation_energy_eV_per_atom": -0.258, "structure_is_from": "the Materials Project"}, {"formula": "B6O", "space_group": "R-3m", "share_of_atoms": 0.316, "formation_energy_eV_per_atom": -0.763, "structure_is_from": "the Materials Project"}, {"formula": "C", "share_of_atoms": 0.042}, {"formula": "B2O3", "space_group": "Cmc2_1", "share_of_atoms": 0.017, "formation_energy_eV_per_atom": -2.582, "structure_is_from": "the Materials Project"}], "energy_above_that_mixture_meV_per_atom": 174}, "measured": ["Measured at an unlisted temperature: a = 7.348 Å, b = 7.622 Å, c = 12.005 Å, α = 83.26°, β = 88.59° and γ = 88.16° (Cao et al., Chemical communications (Cambridge, England), 2016; COD 7125030). The relaxed volume is 8.9% smaller. In the measured cell, the relaxed fractional coordinates put every atom but H within 0.13 Å of its measured place, and every H within 0.37 Å. A measured place of H is often rough, above all where it was found with X-rays, which hardly see H and put it too near the atom that it is bonded to.", "Measured: volume 9.27 Å³/atom (293 K, diffraction)."], "structure": {"cell": {"a": 7.04, "b": 7.424, "c": 11.699, "alpha": 84.46, "beta": 87.66, "gamma": 89.17}, "sites": [["C", "2i", 0.0276, 0.1887, 0.3685], ["C", "2i", 0.096, 0.6667, 0.6916], ["C", "2i", 0.2643, 0.9916, 0.0889], ["C", "2i", 0.3288, 0.6726, 0.6615], ["C", "2i", 0.376, 0.8793, 0.1761], ["C", "2i", 0.4049, 0.8208, 0.5751], ["H", "2i", 0.0455, 0.2138, 0.4577], ["H", "2i", 0.0328, 0.9452, 0.634], ["H", "2i", 0.0841, 0.3554, 0.1209], ["H", "2i", 0.0675, 0.2472, 0.909], ["H", "2i", 0.1331, 0.5837, 0.31], ["H", "2i", 0.167, 0.1876, 0.3245], ["H", "2i", 0.134, 0.0408, 0.1289], ["H", "2i", 0.1694, 0.5255, 0.5108], ["H", "2i", 0.2327, 0.9155, 0.017], ["H", "2i", 0.2216, 0.1682, 0.6699], ["H", "2i", 0.2448, 0.8868, 0.8072], ["H", "2i", 0.3064, 0.5503, 0.9869], ["H", "2i", 0.3139, 0.8441, 0.5018], ["H", "2i", 0.3495, 0.1083, 0.055], ["H", "2i", 0.4226, 0.9455, 0.6151], ["H", "2i", 0.3997, 0.3362, 0.2089], ["H", "2i", 0.4486, 0.5627, 0.3988], ["H", "2i", 0.4562, 0.2218, 0.458], ["B", "2i", 0.0213, 0.449, 0.7181], ["B", "2i", 0.051, 0.5859, 0.8316], ["B", "2i", 0.1375, 0.3606, 0.8428], ["B", "2i", 0.1978, 0.5081, 0.6099], ["B", "2i", 0.228, 0.313, 0.7044], ["B", "2i", 0.2436, 0.7311, 0.793], ["B", "2i", 0.2762, 0.5372, 0.8891], ["B", "2i", 0.3872, 0.3663, 0.811], ["B", "2i", 0.4227, 0.4594, 0.6662], ["B", "2i", 0.451, 0.5982, 0.7791], ["O", "2i", 0.3707, 0.8981, 0.2781], ["O", "2i", 0.4872, 0.7577, 0.1275]], "relaxed_in": "r²SCAN+rVV10", "before_relaxation": {"source": "a measured one from the Crystallography Open Database", "space_group": "P-1", "cell": {"a": 7.348, "b": 7.622, "c": 12.005, "alpha": 83.26, "beta": 88.59, "gamma": 88.16}, "sites": [["C", "2i", 0.0201, 0.1893, 0.3639], ["C", "2i", 0.1039, 0.667, 0.6932], ["C", "2i", 0.2678, 0.982, 0.091], ["C", "2i", 0.3267, 0.6737, 0.6651], ["C", "2i", 0.3761, 0.8724, 0.1776], ["C", "2i", 0.398, 0.8224, 0.5811], ["H", "2i", 0.011, 0.1909, 0.4437], ["H", "2i", 0.0158, 0.9236, 0.6546], ["H", "2i", 0.0507, 0.3798, 0.119], ["H", "2i", 0.0937, 0.2547, 0.8958], ["H", "2i", 0.0983, 0.5885, 0.3041], ["H", "2i", 0.1435, 0.2095, 0.3389], ["H", "2i", 0.1642, 0.0345, 0.126], ["H", "2i", 0.1767, 0.5171, 0.5216], ["H", "2i", 0.2273, 0.9089, 0.0371], ["H", "2i", 0.2325, 0.1917, 0.6728], ["H", "2i", 0.2485, 0.8556, 0.8219], ["H", "2i", 0.3086, 0.5318, 0.9759], ["H", "2i", 0.3246, 0.8346, 0.5154], ["H", "2i", 0.342, 0.0734, 0.0537], ["H", "2i", 0.3925, 0.931, 0.6144], ["H", "2i", 0.4204, 0.3596, 0.2003], ["H", "2i", 0.4649, 0.5689, 0.3859], ["H", "2i", 0.4781, 0.2048, 0.4395], ["B", "2i", 0.0369, 0.4547, 0.7167], ["B", "2i", 0.0656, 0.5812, 0.829], ["B", "2i", 0.1524, 0.3613, 0.8375], ["B", "2i", 0.2025, 0.5178, 0.6114], ["B", "2i", 0.2363, 0.3225, 0.7026], ["B", "2i", 0.2463, 0.7233, 0.794], ["B", "2i", 0.2822, 0.5286, 0.8864], ["B", "2i", 0.3887, 0.3672, 0.8081], ["B", "2i", 0.4188, 0.4665, 0.6674], ["B", "2i", 0.4456, 0.5932, 0.78], ["O", "2i", 0.3692, 0.8838, 0.2764], ["O", "2i", 0.4883, 0.7576, 0.1311]]}}, "notes_on_the_results": {"notes": ["DFT reaches this structure both by itself and after a learned potential has taken the relaxation's first steps. No distortion of lower symmetry was looked for, except any that an order of spins or orbitals brings, so the crystal may be unstable against one.", "Its volume ends 9% smaller than in the measured structure from which it began. The calculation leaves out thermal and zero-point expansion.", "The strongest bonds, judged by their lengths, form separate C₆H₁₈B₁₀O₂ groups, and the shortest contact between those is H–H at 2.22 Å. Between atoms other than H it is C–O at 3.29 Å.", "No moments survive from a start with parallel spins.", "The band gap is indirect, from the zone-boundary point k = (0.5, 0, 0.5) to a point near k = (0.33, 0.26, 0.48). At their nearest, the two edges' k-points lie 0.27 Å⁻¹ apart. The least direct gap lies at a point near k = (0.36, 0.19, 0.53). Here k is in the reciprocal axes of the conventional cell."]}, "run_times": {"relaxation_and_ground_state": ["The learned potential PET-MAD, first guess at the structure, which DFT may not use (72 atoms): 60 s on 4 vCPUs (Intel Xeon).", "r²SCAN+rVV10 single point, 2 runs (72 atoms, 18 k-points, spin-polarised): 23 to 71 s each on 4 vCPUs.", "r²SCAN+rVV10 relaxation, 4 runs (72 atoms): from 10 s (18 k-points, 2 steps) to 26 s (18 k-points, 11 steps) on 16 vCPUs (AMD EPYC), summing to 72 s.", "r²SCAN+rVV10 single point with band energies, 3 runs (72 atoms, 18 k-points): from 11 s (bands at 30 k-points) to 30 s (bands at 96 k-points) on 16 vCPUs, summing to 57 s.", "Together these used 45 vCPU-minutes."]}}